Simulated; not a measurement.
{"formula": "Sr3InRhO6", "space_group": "R-3c", "property": "Raman spectrum", "method": {"name": "harmonic modes at Γ, from force constants, Born charges and Raman tensors by perturbation theory in r²SCAN, with Placzek's formula for a powder's areas at 532 nm and 300 K, off resonance", "program": "The DFT code, with our own scripts for the modes, their symmetries and their areas", "known_error": "In our tests on 40 insulators, half of 110 measured Raman lines were met within 1.4%, and nine in ten within 7%; the line of largest area was the one that is measured strongest in 8 of 10 crystals (whose spectra we took from memory), and no efficiency was set against a measured one."}, "notes": ["Strongest means of largest area. Widths aren't calculated, and a narrow line may stand taller.", "Only a few kinds of bond are examined in naming a mode's motion, so it may also stretch others.", "The remaining notes are on the crystal's structure and ground state.", "The gap of an oxide of Zn, Cd, In or tetravalent Sn in r²SCAN is often half the real one."], "caution": "Some of these results are doubtful; see the notes after them.", "structure": {"cell": {"a": 9.631, "c": 11.425}, "sites": [["Sr", "18e", 0.3694, 0, 0.25], ["In", "6a", 0, 0, 0.25], ["Rh", "6b", 0, 0, 0], ["O", "36f", 0.0206, 0.1748, 0.385]], "relaxed_in": "r²SCAN", "starting_structure": "a calculated one from the Materials Project"}, "values": {"lines_allowed_by_symmetry": 14, "strongest_line_cm-1": 462, "strongest_line_percent_of_area": 49, "strongest_line_efficiency_1e-9_per_cm_per_sr": 310, "total_efficiency_1e-9_per_cm_per_sr": 620, "lines": [{"frequency_cm-1": 103, "symmetry": "Eg", "area_percent_of_strongest": 3, "kinetic_energy_and_motion": "In 55%, Sr 36%"}, {"frequency_cm-1": 117, "symmetry": "Eg", "area_percent_of_strongest": "<1", "kinetic_energy_and_motion": "Sr 87%"}, {"frequency_cm-1": 123, "symmetry": "A1g", "area_percent_of_strongest": 4, "kinetic_energy_and_motion": "Sr 98%"}, {"frequency_cm-1": 159, "symmetry": "Eg", "area_percent_of_strongest": 11, "kinetic_energy_and_motion": "Sr 89%"}, {"frequency_cm-1": 195, "symmetry": "Eg", "area_percent_of_strongest": 2, "kinetic_energy_and_motion": "Sr 82%"}, {"frequency_cm-1": 229, "symmetry": "A1g", "area_percent_of_strongest": 2, "kinetic_energy_and_motion": "O 98%"}, {"frequency_cm-1": 271, "symmetry": "Eg", "area_percent_of_strongest": 4, "kinetic_energy_and_motion": "O 98%"}, {"frequency_cm-1": 289, "symmetry": "Eg", "area_percent_of_strongest": 3, "kinetic_energy_and_motion": "O 84%"}, {"frequency_cm-1": 359, "symmetry": "Eg", "area_percent_of_strongest": 2, "kinetic_energy_and_motion": "O 96%"}, {"frequency_cm-1": 383, "symmetry": "Eg", "area_percent_of_strongest": 17, "kinetic_energy_and_motion": "O 99%"}, {"frequency_cm-1": 462, "symmetry": "A1g", "area_percent_of_strongest": 100, "kinetic_energy_and_motion": "O 100%"}, {"frequency_cm-1": 531, "symmetry": "Eg", "area_percent_of_strongest": 19, "kinetic_energy_and_motion": "O 100%; stretches Rh–O"}, {"frequency_cm-1": 552, "symmetry": "Eg", "area_percent_of_strongest": 20, "kinetic_energy_and_motion": "O 100%; stretches Rh–O"}, {"frequency_cm-1": 578, "symmetry": "A1g", "area_percent_of_strongest": 14, "kinetic_energy_and_motion": "O 100%; stretches Rh–O"}], "optical_modes_by_where_symmetry_allows_them": {"Raman": "4A1g + 10Eg", "infrared": "6A2u + 11Eu", "neither Raman nor infrared": "5A1u + 6A2g"}, "mean_electronic_permittivity": 4.52}, "ground_state": {"method": "r²SCAN", "program": "dft", "energy_above_hull_meV_per_atom": 0, "magnetic_order": "none"}, "notes_on_the_results": {"notes": ["In the vibration at 462 cm⁻¹, with the largest move of an atom taken as 0.1 Å, the first-order changes of length include +0.03 Å for Rh–O (2.06 Å long), −0.09 Å for In–O (2.22 Å long) and −0.03 to +0.10 Å for Sr–O (2.51 to 2.69 Å long, and changing most at 2.69).", "With a least direct gap of only 2.28 eV in r²SCAN, the Raman strengths are rough, and in our test a gap of 1.2 eV gave ZnO the wrong strongest line. They grow fast as a gap narrows, so any error in the gap shows in them, and a laser of 2.33 eV that is near the real gap, or above it, gives other strengths, by resonance.", "A separate calculation of its harmonic spectrum, by frozen waves, found no imaginary mode at its own wavevectors."]}, "run_times": {"this_property": ["r²SCAN DFPT Γ-point phonons, permittivity and Born charges with their ground state (22 atoms, 54 k-points, further k-points of its own for the field's response): 60 s on 16 vCPUs (AMD EPYC).", "r²SCAN DFPT Raman tensors and χ⁽²⁾ with their ground state (22 atoms, 4×4×4 k-mesh, further k-points of its own for the field's response): 1.7 min on 16 vCPUs (AMD EPYC).", "Together these used 44 vCPU-minutes."]}}